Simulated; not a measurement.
{"formula": "CeWO4Cl", "space_group": "P2_1/c", "property": "relaxed structure and ground state", "method": {"name": "PBE", "program": "dft", "in_general": "The crystal is relaxed with density functional theory in a plane-wave PAW code, using PBE, a GGA functional, with spin. DFT starts from a learned potential's guess (PET-MAD or PET-OMat) where that lies near the starting structure, and from the starting structure too where the guess goes far. A few collinear magnetic orders are tried wherever a moment survives, and the relaxation keeps the starting symmetry unless such an order lowers it. All this is at 0 K, for perfectly ordered crystals, without zero-point energy, spin–orbit coupling, a Hubbard U or long-range dispersion forces."}, "notes": ["Ce's 4f electrons are in the valence. Functionals often place such levels poorly, and we haven't tested PBE on them."], "values": {"volume_Å3_per_atom": 16.21, "density_g_per_cm3": 6.2, "formation_energy_eV_per_atom": -2.571, "band_gap_eV": 0.13, "least_direct_gap_eV": 0.13, "magnetic_order": "ferromagnetic", "net_spin_moment_μB_per_formula_unit": 1.0, "largest_atomic_spin_moment_μB": 0.88}, "structure": {"cell": {"a": 19.895, "b": 6.043, "c": 7.696, "beta": 101.12}, "sites": [["Ce", "4e", 0.1065, 0.1913, 0.1777], ["Ce", "4e", 0.3936, 0.692, 0.5718], ["W", "4e", 0.1761, 0.7481, 0.4812], ["W", "4e", 0.324, 0.249, 0.8066], ["O", "4e", 0.1334, 0.0207, 0.4765], ["O", "4e", 0.1353, 0.0164, 0.905], ["O", "4e", 0.1675, 0.682, 0.7123], ["O", "4e", 0.2341, 0.2429, 0.2444], ["O", "4e", 0.2661, 0.7472, 0.0085], ["O", "4e", 0.3323, 0.1812, 0.046], ["O", "4e", 0.3644, 0.5164, 0.2708], ["O", "4e", 0.3676, 0.5198, 0.8444], ["Cl", "4e", 0.0067, 0.7291, 0.6307], ["Cl", "4e", 0.4932, 0.2283, 0.1242]], "relaxed_in": "PBE", "starting_structure": "a measured one from the Crystallography Open Database", "before_relaxation": {"space_group": "Pc", "cell": {"a": 19.606, "b": 5.895, "c": 7.801, "beta": 101.47}, "sites": [["Ce", "2a", 0, 0.0523, 0], ["Ce", "2a", 0.2076, 0.447, 0.8499], ["Ce", "2a", 0.5, 0.0542, 0.7458], ["Ce", "2a", 0.7077, 0.4475, 0.1028], ["W", "2a", 0.2817, 0.0029, 0.1087], ["W", "2a", 0.4254, 0.4984, 0.9294], ["W", "2a", 0.7819, 0.0014, 0.9141], ["W", "2a", 0.9262, 0.497, 0.7389], ["O", "2a", 0.2398, 0.276, 0.586], ["O", "2a", 0.2408, 0.2702, 0.1498], ["O", "2a", 0.2746, 0.0764, 0.8788], ["O", "2a", 0.335, 0.494, 0.9282], ["O", "2a", 0.3714, 0.008, 0.673], ["O", "2a", 0.4269, 0.4361, 0.705], ["O", "2a", 0.47, 0.243, 0.0193], ["O", "2a", 0.4741, 0.2338, 0.4542], ["O", "2a", 0.7403, 0.2711, 0.8424], ["O", "2a", 0.7413, 0.2776, 0.3952], ["O", "2a", 0.7705, 0.0649, 0.1379], ["O", "2a", 0.834, 0.487, 0.669], ["O", "2a", 0.8715, 0.028, 0.4291], ["O", "2a", 0.9343, 0.4565, 0.9679], ["O", "2a", 0.9731, 0.239, 0.2623], ["O", "2a", 0.9741, 0.2463, 0.7056], ["Cl", "2a", 0.0917, 0.4903, 0.0445], ["Cl", "2a", 0.1145, 0.0108, 0.8077], ["Cl", "2a", 0.5919, 0.4882, 0.7957], ["Cl", "2a", 0.615, 0.0153, 0.0579]]}}, "measured": ["The calculation began from the structure of COD 7714752 (Jiao et al., Dalton Transactions, 2023, doi:10.1039/d3dt03640e)."], "notes_on_the_results": {"notes": ["Relaxed CeWO₄Cl: space group P2_1/c, 56 atoms in the primitive cell, 16.21 Å³ per atom, 6.20 g/cm³", "The crystal began in space group Pc with 56 atoms in the primitive cell, and ended within 0.03 Å of this higher symmetry.", "Neighbours: Ce1 and Ce2 have 6 O at 2.45 to 2.55 Å and 3 Cl at 2.95 to 3.20 Å. W1 and W2 have 5 O (4 at 1.76 to 1.86 and 1 at 2.09 Å) [WO₅ trigonal bipyramid]. O1, O2, O7 and O8 have 1 W at 1.84 to 1.85 Å and 2 Ce at 2.45 to 2.51 Å. O3 and O6 have 2 W (1 at 1.86 and 1 at 2.09 Å) (154° apart) and 1 Ce at 2.55 Å. O4 and O5 have 1 W at 1.76 Å and 1 Ce at 2.51 to 2.52 Å. Cl1 and Cl2 have 3 Ce at 2.95 to 3.20 Å. The shortest Ce–W distance is 3.47 Å, W–W 3.85 Å and Ce–Ce 3.91 Å.", "DFT ends in this structure both from the starting structure and from a learned potential's guess.", "Formation energy: −2.571 eV per atom, from fcc Ce (space group Fm-3m), bcc W (space group Im-3m), O₂ molecules and Cl₂ molecules.", "Magnetism: undecided, since the lowest states are too close to rank with confidence. One has a net moment of 0.5 μB per formula unit, and the results here are for another, which is ferromagnetic, with a net moment of 1.00 μB per formula unit (μ₀M = 0.103 T). The moments within atomic spheres, whose radii are about 0.4 of each atom's shortest bond and so grow with it, are Ce2 0.88, Ce1 0.88 μB.", "This is the lowest state found from 52 collinear starts. On the structure relaxed from parallel spins, rougher runs with fewer k-points give the states these energies in meV per Ce, by the share of pairs that are opposed: none of Ce2–Ce2 at 3.91 Å, none of Ce1–Ce1 at 3.91 Å, none at 5.13 Å, all of Ce2–Ce2 at 5.13 Å and half of Ce1–Ce2 at 6.36 Å, −4.4; none of Ce2–Ce2 at 3.91 Å, none of Ce1–Ce1 at 3.91 Å, none at 5.13 Å, none of Ce2–Ce2 at 5.13 Å and all of Ce1–Ce2 at 6.36 Å, −4.4; none of Ce2–Ce2 at 3.91 Å, none of Ce1–Ce1 at 3.91 Å, all at 5.13 Å, none of Ce2–Ce2 at 5.13 Å and half of Ce1–Ce2 at 6.36 Å, −4.4; all of Ce2–Ce2 at 3.91 Å, half of Ce1–Ce1 at 3.91 Å, half at 5.13 Å, all of Ce2–Ce2 at 5.13 Å and 1/4 of Ce1–Ce2 at 6.36 Å, −2.8; parallel, 0. The differences below zero are too small for those runs to tell, and weren't followed up. The list leaves out further states, from −4.1 up.", "Band gap (PBE): 0.13 eV, direct, at Γ. Both edges belong to the majority spin. The conduction bands are as low at a point near k = (0.08, 0.3, 0), to within 0.01 eV. Here k is in the reciprocal axes of the conventional cell."]}, "run_times": {"this_calculation": ["The learned potential PET-MAD, first guess at the structure, which DFT may not use (56 atoms): 25 s on 4 vCPUs (AMD EPYC).", "PBE single point, 61 runs: from 16 s (56 atoms, 18 k-points, light settings) to 43 min (56 atoms, 18 k-points, spin-polarised, light settings) on 16 vCPUs, summing to 12 h.", "PBE single point, 5 runs (spin-polarised): from 16 min (56 atoms, 50 k-points) to 1.8 h (112 atoms, 8 k-points, light settings) on 32 vCPUs, summing to 3.8 h.", "PBE relaxation, with its SCF unconverged, 3 runs (56 atoms, spin-polarised): from 10 min (24 k-points) to 13 min (50 k-points) on 16 vCPUs (AMD EPYC), summing to 35 min.", "PBE relaxation, 4 runs (56 atoms, spin-polarised): from 78 min (24 k-points, 12 steps) to 3.3 h (50 k-points, 20 steps) on 32 vCPUs (Intel Xeon), summing to 7.8 h.", "PBE relaxation, 6 runs (56 atoms): from 4.0 min (50 k-points, 6 steps) to 2.0 h (24 k-points, spin-polarised, 16 steps) on 16 vCPUs, summing to 4.9 h.", "PBE single point, with its SCF unconverged, 2 runs (spin-polarised, light settings): 7.5 min (56 atoms, 18 k-points) and 7.7 min (112 atoms, 8 k-points) on 16 vCPUs (AMD EPYC).", "PBE single point with band energies, 2 runs (56 atoms, 100 k-points, spin-polarised): 14 min (bands at 20 k-points) and 17 min (bands at 66 k-points) on 16 vCPUs (Intel Xeon).", "Together these used 668 vCPU-hours."]}}